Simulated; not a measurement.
{"formula": "CrPO4", "space_group": "Cmcm", "property": "quasiparticle band gap", "method": {"name": "G₀W₀ from r²SCAN, without phonons or spin–orbit coupling, but for the values that name the coupling", "program": "VASP 6.6.1", "known_error": "In our tests on 16 magnetic insulators of 3d metals, G₀W₀ from r²SCAN missed the measured gap, mostly an optical one, by 0.35 eV on average and by 1.1 at worst, and was usually too narrow."}, "notes": ["The d orbitals of Cr are filled as in the ground state, but neither r²SCAN nor G₀W₀ has a U.", "Excitations within a partly filled d shell can absorb light far below this gap.", "VASP gives the quasiparticle levels, in the ground state's magnetic order, and our own scripts extrapolate them in k-points and basis and interpolate them between k-points.", "Coordinates of k are in the reciprocal axes of the conventional cell.", "The remaining notes are on the crystal's structure and ground state.", "r²SCAN+U can choose the wrong magnetic order, or give one to a crystal that really has none."], "values": {"band_gap_eV": 4.19, "gap_type": "indirect", "valence_top_at": "zone-boundary point k = (0, 1, 0.5)", "conduction_bottom_at": "near k = (0.49, 0.03, 0.5)", "least_direct_gap_eV": 4.53, "least_direct_gap_at": "zone-boundary point k = (0.5, 0.5, 0.5)", "numerical_error_eV": 0.14, "band_gap_with_spin_orbit_eV": 4.2, "band_gap_in_r²SCAN_eV": 2.22, "quasiparticle_weight_at_valence_top": 0.75, "quasiparticle_weight_at_conduction_bottom": 0.72}, "structure": {"cell": {"a": 5.184, "b": 7.79, "c": 6.134}, "sites": [["Cr", "4a", 0, 0, 0], ["P", "4c", 0, 0.3496, 0.25], ["O", "8f", 0, 0.2459, 0.0429], ["O", "8g", 0.2454, 0.4697, 0.25]], "relaxed_in": "r²SCAN+U (U = 1 eV on Cr)", "starting_structure": "a calculated one from the Materials Project"}, "ground_state": {"method": "r²SCAN+U", "program": "our DFT code", "energy_above_hull_meV_per_atom": 0, "band_gap_eV": 2.48, "magnetic_order": "antiferromagnetic"}, "notes_on_the_results": {"notes": ["By their charge within the atoms' spheres, at the nearest k-points that were calculated, the states at the top are 45% Cr d and 42% O p, and those at the bottom 75% Cr d and 10% O p. In these runs r²SCAN's own gap is 2.22 eV. The electrons' permittivity ε∞, in the RPA on r²SCAN's orbitals, is 3.6 on the finest mesh. The quasiparticles' weights Z are 0.75 at the top and 0.72 at the bottom.", "Convergence: meshes of 8 and 16 k-points, with the screening and the empty bands cut off at 100 eV, put the two edge states 4.41 eV apart. Extrapolating the mesh changes that by 0.00 eV, and extrapolating the basis by −0.22 eV. These steps are numerical, and only their sum is G₀W₀'s gap. The basis's effect was found on a coarse mesh, with cutoffs of up to 400 eV, and carried to these states by a fit on their orbitals. The gap's numerical error is about ±0.14 eV, mostly from the basis.", "With spin–orbit coupling and the spins along c, the gap is 4.20 eV. The shifts are those of like states in self-consistent r²SCAN+U, at the edges' k-points and others near them in energy. That run has a U of 4 eV, starts from the collinear filling of the d orbitals, and tries no other."]}, "run_times": {"this_property": ["Our DFT code, r²SCAN+U single point with band energies (12 atoms, 320 k-points, bands at 4 k-points, spin-polarised): 8 s on 16 vCPUs (AMD EPYC)."]}}